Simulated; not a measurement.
{"formula": "Sc4NiRh2Pt", "space_group": "R-3m", "property": "Bader charges", "method": {"name": "r²SCAN, with Bader's analysis of the density", "program": "our DFT code", "known_error": "In our tests on over 100 crystals, our DFT code's and VASP's mean charges of an element differed by 0.01 e in the median, and by about 0.3 e at most, in perchlorates, where our DFT code's match a calculation with all the electrons."}, "notes": ["A Bader charge is not an oxidation state: in a salt it's usually smaller, and in an alloy it also counts how the atoms share the space.", "Our own script averages the atoms' charges, and gives any maximum of the density on a bond between two like atoms of a non-metal or metalloid to those atoms.", "Electrons between the atoms, as in an electride, count as an atom's unless the density has a maximum there.", "The values leave out spin–orbit coupling."], "caution": "The crystal's structure or ground state is in some doubt; see the notes after the results.", "values": {"mean_charges_e": {"Sc": 1.58, "Ni": -1.15, "Rh": -1.65, "Pt": -1.88}, "mean_basin_volumes_Å3": {"Sc": 10.3, "Ni": 19.1, "Rh": 23.8, "Pt": 25.5}}, "structure": {"cell": {"a": 4.548, "c": 22.3}, "sites": [["Sc", "6c", 0, 0, 0.1229], ["Sc", "6c", 0, 0, 0.3732], ["Ni", "3a", 0, 0, 0], ["Rh", "6c", 0, 0, 0.2506], ["Pt", "3b", 0, 0, 0.5]], "relaxed_in": "r²SCAN", "starting_structure": "a calculated one from the Alexandria database"}, "ground_state": {"method": "r²SCAN", "program": "our DFT code", "energy_above_hull_meV_per_atom": 28, "magnetic_order": "antiferromagnetic"}, "notes_on_the_results": {"notes": ["The remaining notes are on the crystal's structure and ground state.", "Only some starts reach its moments, and DFT often gives such a metal moments that the real one lacks, so this one's may not be real."]}, "run_times": {"this_property": ["Our DFT code, r²SCAN single point with Bader charges (16 atoms, 432 k-points, spin-polarised): 36 s on 16 vCPUs (AMD EPYC)."]}}